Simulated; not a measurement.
{"material": "amorphous GaLaO₃ on monolayer WSe₂", "family": "amorphous insulators on monolayer channels", "design": {"channel": "WSe2", "host": "Ga", "guest": "La", "share": 0.5, "nitrogen": 0}, "what": "one cell of amorphous GaLaO₃", "formula": "Ga21La21O63", "method": "Quenched from the melt with the learned potential PET-MAD, which also gave the vibrations, and relaxed with its cell in r²SCAN (our DFT code). The gap with vibrations is from one snapshot, so its difference from the gap at rest is noisy. A gap is at Γ. It passes over one filled level for every 20 anions, and up to as many empty ones that are spread over fewer than ten atoms. The optical permittivity is from r²SCAN in VASP.", "check_against_measurements": {"summary": "This method failed its check, against 20 barriers for holes by photoemission on MoS₂ and WS₂ of one or more layers. A change of insulator was 1.31 eV off (root mean square), where 0.5 was allowed and predicting no change gives 1.28. The values were 1.0 eV off, and the worst, one each of TiO₂ and ZnO, 2.5 eV. Three changes of channel on silica were 0.95 eV off, against 0.57. Six conduction edges by internal photoemission were from 0.4 eV too low to 1.4 eV too high. These figures are from before hydrogen was tethered to the anions in the melt. The channel's gap, which the barrier for electrons subtracts, is unchecked, as are the density, the permittivity and the bonds.", "properties": {}}, "caveats": ["By our own rule, a cell is partly crystallised if its cations' strongest Bragg peak is over half a perfect crystal's. Glassy ones have 0.15 to 0.4 of it, and some lie between.", "The hybrid's gaps of these glasses can miss those of real films by about 2 eV either way. Silica's is 9.9 eV against a measured 8.9 (Afanas'ev and Stesmans, 2000)."], "quench_ps": 14.4, "partly_crystallised": false, "density_g_cm3": 5.673, "optical_permittivity_zz": 3.825, "gap_ev": {"r2scan": 3.46, "hse06": 4.476, "dielectric_dependent_pbe0": 5.314, "dielectric_dependent_pbe0_with_vibrations": 5.047}, "cations": {"Ga": {"anions_around": 4.19, "median_bond_angstrom": 1.868}, "La": {"anions_around": 6.952, "median_bond_angstrom": 2.488}}, "largest_force_left_ev_angstrom": 0.051, "structure_from_learned_potential": {"lattice_angstrom": [[11.636, 0.0, 0.0], [0.0, 11.636, 0.0], [0.0, 0.0, 11.636]], "sites_fractional": [["Ga", 0.0012, 0.1493, 0.1802], ["O", 0.1355, 0.6615, 0.2017], ["Ga", 0.5292, 0.7183, 0.2078], ["La", 0.8333, 0.103, 0.8156], ["Ga", 0.5443, 0.4882, 0.7523], ["La", 0.0795, 0.6854, 0.4026], ["O", 0.6448, 0.7022, 0.3168], ["La", 0.2588, 0.8188, 0.1629], ["La", 0.7244, 0.1491, 0.1199], ["O", 0.4079, 0.5688, 0.7612], ["La", 0.4505, 0.6695, 0.9388], ["O", 0.9935, 0.1697, 0.4704], ["O", 0.8182, 0.028, 0.9923], ["O", 0.338, 0.3709, 0.0616], ["O", 0.4635, 0.8548, 0.2656], ["O", 0.198, 0.5211, 0.3971], ["O", 0.8532, 0.7798, 0.1585], ["Ga", 0.9308, 0.3817, 0.6825], ["O", 0.5707, 0.1073, 0.2648], ["O", 0.3766, 0.0346, 0.693], ["La", 0.7389, 0.8442, 0.9813], ["Ga", 0.5861, 0.2287, 0.8588], ["O", 0.7247, 0.2475, 0.9274], ["Ga", 0.9844, 0.9108, 0.6818], ["Ga", 0.9519, 0.8972, 0.1985], ["O", 0.9829, 0.9398, 0.8381], ["La", 0.8148, 0.6587, 0.7322], ["O", 0.5815, 0.9794, 0.0567], ["O", 0.8701, 0.6522, 0.3793], ["O", 0.5128, 0.3722, 0.8554], ["O", 0.5049, 0.4481, 0.321], ["O", 0.4699, 0.8311, 0.8164], ["La", 0.1274, 0.3197, 0.4327], ["O", 0.2112, 0.0151, 0.8761], ["Ga", 0.4967, 0.9912, 0.1885], ["O", 0.0633, 0.8886, 0.0806], ["La", 0.169, 0.1503, 0.7262], ["La", 0.2742, 0.2005, 0.1624], ["Ga", 0.8569, 0.4997, 0.4367], ["O", 0.2507, 0.3119, 0.8305], ["O", 0.4567, 0.1788, 0.9389], ["O", 0.9437, 0.7779, 0.6092], ["Ga", 0.3112, 0.589, 0.4866], ["Ga", 0.3946, 0.8442, 0.4191], ["O", 0.9516, 0.492, 0.0643], ["Ga", 0.651, 0.4268, 0.256], ["O", 0.1407, 0.5382, 0.8941], ["O", 0.6202, 0.1599, 0.7199], ["Ga", 0.8562, 0.1507, 0.5334], ["O", 0.3472, 0.0137, 0.1324], ["O", 0.8935, 0.041, 0.2219], ["O", 0.3855, 0.4567, 0.5375], ["O", 0.7474, 0.5325, 0.1772], ["La", 0.0341, 0.667, 0.007], ["La", 0.5798, 0.5876, 0.4842], ["O", 0.6882, 0.7262, 0.581], ["O", 0.3128, 0.3072, 0.3293], ["O", 0.6502, 0.9583, 0.4769], ["La", 0.5876, 0.9045, 0.6666], ["La", 0.8057, 0.8432, 0.4646], ["La", 0.0602, 0.3494, 0.9481], ["O", 0.7369, 0.8648, 0.7847], ["O", 0.1287, 0.3665, 0.1708], ["O", 0.9039, 0.4353, 0.8287], ["La", 0.124, 0.0104, 0.4309], ["Ga", 0.3776, 0.3182, 0.9228], ["O", 0.8709, 0.0085, 0.6096], ["O", 0.0853, 0.3593, 0.6395], ["O", 0.0059, 0.2008, 0.822], ["O", 0.6137, 0.4211, 0.6267], ["O", 0.2169, 0.6613, 0.5922], ["Ga", 0.7829, 0.6669, 0.2428], ["O", 0.8901, 0.5087, 0.5892], ["Ga", 0.5821, 0.0885, 0.4199], ["Ga", 0.4304, 0.3492, 0.4245], ["O", 0.4941, 0.2211, 0.5047], ["Ga", 0.077, 0.9977, 0.9582], ["O", 0.7143, 0.4485, 0.4027], ["Ga", 0.381, 0.1076, 0.5536], ["O", 0.1301, 0.953, 0.6304], ["O", 0.0879, 0.1344, 0.0459], ["O", 0.4216, 0.0132, 0.4328], ["La", 0.2221, 0.4936, 0.7239], ["O", 0.6012, 0.7211, 0.0671], ["O", 0.9715, 0.4364, 0.35], ["La", 0.2855, 0.8307, 0.7015], ["O", 0.3953, 0.655, 0.1464], ["O", 0.9049, 0.2718, 0.1516], ["O", 0.654, 0.3361, 0.1324], ["O", 0.4266, 0.814, 0.5728], ["La", 0.7573, 0.4612, 0.982], ["O", 0.7099, 0.1842, 0.4748], ["O", 0.6481, 0.5734, 0.836], ["Ga", 0.6549, 0.2691, 0.6035], ["O", 0.8601, 0.6789, 0.924], ["O", 0.2366, 0.8427, 0.3811], ["Ga", 0.9763, 0.4084, 0.1957], ["O", 0.2948, 0.794, 0.9687], ["O", 0.9944, 0.8671, 0.3501], ["O", 0.4108, 0.6709, 0.3965], ["La", 0.2882, 0.499, 0.2122], ["O", 0.825, 0.2649, 0.6458], ["O", 0.1244, 0.1462, 0.2823], ["La", 0.4016, 0.985, 0.9264], ["O", 0.2372, 0.1677, 0.5305]]}, "structure_after_r2scan": {"lattice_angstrom": [[11.736, 0.009, -0.12], [0.009, 11.628, -0.009], [-0.12, -0.009, 11.561]], "sites_fractional": [["Ga", 0.0014, 0.151, 0.1772], ["O", 0.1395, 0.6626, 0.2003], ["Ga", 0.5298, 0.7223, 0.2106], ["La", 0.8281, 0.1008, 0.8154], ["Ga", 0.5468, 0.488, 0.7578], ["La", 0.0776, 0.6803, 0.3928], ["O", 0.6462, 0.706, 0.3207], ["La", 0.2611, 0.8203, 0.1616], ["La", 0.7252, 0.1414, 0.1255], ["O", 0.4104, 0.5659, 0.7658], ["La", 0.4557, 0.671, 0.9414], ["O", 0.9846, 0.1839, 0.4594], ["O", 0.824, 0.0211, 0.9991], ["O", 0.3403, 0.3694, 0.0649], ["O", 0.4615, 0.8573, 0.2676], ["O", 0.1994, 0.5198, 0.3968], ["O", 0.8511, 0.7756, 0.1522], ["Ga", 0.9408, 0.3609, 0.6912], ["O", 0.5695, 0.1068, 0.2674], ["O", 0.3803, 0.0307, 0.6971], ["La", 0.7338, 0.847, 0.9701], ["Ga", 0.583, 0.225, 0.8572], ["O", 0.7207, 0.2385, 0.9315], ["Ga", 0.9881, 0.9069, 0.6819], ["Ga", 0.9461, 0.8959, 0.1942], ["O", 0.9898, 0.9635, 0.8303], ["La", 0.8227, 0.6261, 0.7276], ["O", 0.5832, 0.9836, 0.0585], ["O", 0.8689, 0.6463, 0.3764], ["O", 0.5158, 0.3717, 0.861], ["O", 0.503, 0.4461, 0.323], ["O", 0.4847, 0.8297, 0.8222], ["La", 0.1285, 0.3196, 0.4327], ["O", 0.2134, 0.0187, 0.8837], ["Ga", 0.4968, 0.9922, 0.1883], ["O", 0.0627, 0.8884, 0.0815], ["La", 0.1657, 0.146, 0.7301], ["La", 0.273, 0.1999, 0.1628], ["Ga", 0.8585, 0.4931, 0.4358], ["O", 0.251, 0.3101, 0.834], ["O", 0.456, 0.1773, 0.9369], ["O", 0.9393, 0.7702, 0.624], ["Ga", 0.3109, 0.5904, 0.4877], ["Ga", 0.3892, 0.8448, 0.4199], ["O", 0.9442, 0.4975, 0.0656], ["Ga", 0.6467, 0.424, 0.2582], ["O", 0.1356, 0.5394, 0.8906], ["O", 0.6174, 0.1633, 0.7162], ["Ga", 0.8529, 0.1515, 0.5259], ["O", 0.3485, 0.0147, 0.1303], ["O", 0.8991, 0.0425, 0.227], ["O", 0.3878, 0.4595, 0.5388], ["O", 0.7302, 0.5341, 0.1732], ["La", 0.0295, 0.6697, 0.0061], ["La", 0.5775, 0.5884, 0.4842], ["O", 0.6888, 0.7173, 0.59], ["O", 0.3116, 0.3068, 0.3302], ["O", 0.6617, 0.9598, 0.4779], ["La", 0.5775, 0.9154, 0.6619], ["La", 0.8054, 0.8329, 0.4739], ["La", 0.0615, 0.3565, 0.9478], ["O", 0.7269, 0.927, 0.7859], ["O", 0.1285, 0.3697, 0.164], ["O", 0.8974, 0.4388, 0.8265], ["La", 0.0995, 0.0107, 0.4333], ["Ga", 0.3802, 0.3182, 0.9253], ["O", 0.8941, 0.0064, 0.5873], ["O", 0.0942, 0.359, 0.6368], ["O", 1.0, 0.2256, 0.8016], ["O", 0.6178, 0.4257, 0.631], ["O", 0.2168, 0.6596, 0.5935], ["Ga", 0.7777, 0.6662, 0.2396], ["O", 0.8987, 0.4909, 0.5879], ["Ga", 0.5834, 0.0866, 0.423], ["Ga", 0.4293, 0.3489, 0.4271], ["O", 0.4902, 0.2227, 0.5093], ["Ga", 0.0794, 0.9983, 0.9615], ["O", 0.7139, 0.4483, 0.4038], ["Ga", 0.3787, 0.1079, 0.5571], ["O", 0.1341, 0.9425, 0.6315], ["O", 0.0837, 0.1389, 0.0409], ["O", 0.435, 0.0084, 0.448], ["La", 0.2254, 0.4901, 0.7237], ["O", 0.6014, 0.7311, 0.0715], ["O", 0.9745, 0.4391, 0.3465], ["La", 0.2867, 0.8242, 0.704], ["O", 0.3981, 0.6552, 0.1462], ["O", 0.9056, 0.2737, 0.145], ["O", 0.6532, 0.3274, 0.1381], ["O", 0.4222, 0.8061, 0.5739], ["La", 0.7513, 0.4427, 0.9879], ["O", 0.7055, 0.1879, 0.4717], ["O", 0.6524, 0.5686, 0.8469], ["Ga", 0.6563, 0.2726, 0.603], ["O", 0.8729, 0.7058, 0.902], ["O", 0.2338, 0.8544, 0.3774], ["Ga", 0.9784, 0.409, 0.193], ["O", 0.2984, 0.7947, 0.9633], ["O", 0.9873, 0.8596, 0.3474], ["O", 0.404, 0.6718, 0.3926], ["La", 0.2918, 0.5003, 0.2134], ["O", 0.8224, 0.2586, 0.6453], ["O", 0.1248, 0.1449, 0.2808], ["La", 0.4052, 0.9837, 0.9249], ["O", 0.2329, 0.1593, 0.5338]]}, "run_times": ["r²SCAN and HSE06 on the channel in our DFT code, 2 runs (3 to 12 atoms): 24 to 45 s each on 16 vCPUs (AMD EPYC, Intel Xeon).", "melt, quench and vibrations of the glass with PET-MAD, 6 runs (105 atoms): 1,977 to 2,139 s each on 4 vCPUs (AMD EPYC).", "r²SCAN relaxation of the glass in our DFT code, 6 runs (105 atoms): 121 to 1,697 s each on 16 vCPUs (AMD EPYC).", "levels of the glass in our DFT code, once with HSE06 and twice with dielectric-dependent PBE0, 6 runs (105 atoms): 342 to 593 s each on 16 vCPUs (AMD EPYC, Intel Xeon).", "melt and quench of the film with PET-MAD, 16 runs (137 atoms): 2,317 to 4,117 s each on 4 vCPUs (AMD EPYC).", "relaxation of the sheet on the film with PET-MAD and D3, 16 runs (173 atoms): 213 to 679 s each on 4 vCPUs (AMD EPYC, Intel Xeon).", "r²SCAN+rVV10 relaxation of the stack in our DFT code, 16 runs (173 atoms): 102 to 231 s each on 16 vCPUs (AMD EPYC, Intel Xeon)."]}